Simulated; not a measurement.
{"formula": "BaAu5In", "space_group": "R-3m", "property": "electric field gradients and quadrupole couplings", "method": {"name": "r²SCAN", "program": "dft", "known_error": "These runs use's own PAW data, which differ from the ground state's."}, "notes": ["The gradients are for atoms at rest. Vzz is the tensor's principal value of largest size. A coupling is the size of eQVzz/h, for the isotope's tabulated quadrupole moment Q (Stone, IAEA, INDC(NDS)-0833, 2021). A site's number counts its element's sites in the structure's order.", "Spin–orbit coupling is left out, which can move the gradients at and beside Au and In. In our tests it moved some heavy elements' by next to nothing, and Bi's in Bi₂Se₃ by over half."], "caution": "Some of these results are doubtful; see the notes after them.", "values": {"sites": {"Ba1": {"Vzz_1e21_V_per_m2": -0.51, "asymmetry": 0.0, "isotope": "137Ba", "quadrupole_coupling_size_MHz": 2.94, "highest_NQR_line_MHz": 1.47}, "Ba2": {"Vzz_1e21_V_per_m2": 4.66, "asymmetry": 0.0, "isotope": "137Ba", "quadrupole_coupling_size_MHz": 26.6, "highest_NQR_line_MHz": 13.3}, "Au1": {"Vzz_1e21_V_per_m2": -25.0, "asymmetry": 0.0, "Vzz_axis": "along c", "isotope": "197Au", "quadrupole_coupling_size_MHz": 331, "highest_NQR_line_MHz": 165}, "Au2": {"Vzz_1e21_V_per_m2": -27.5, "asymmetry": 0.0, "Vzz_axis": "along c (towards a neighbouring In)", "isotope": "197Au", "quadrupole_coupling_size_MHz": 364, "highest_NQR_line_MHz": 182}, "Au3": {"Vzz_1e21_V_per_m2": -17.3, "asymmetry": 0.6, "Vzz_axis": "at right angles to c", "isotope": "197Au", "quadrupole_coupling_size_MHz": 228, "highest_NQR_line_MHz": 121}, "In": {"Vzz_1e21_V_per_m2": -12.8, "asymmetry": 0.0, "isotope": "115In", "quadrupole_coupling_size_MHz": 239, "highest_NQR_line_MHz": 39.8}}}, "structure": {"cell": {"a": 5.657, "c": 33.327}, "sites": [["Ba", "3a", 0, 0, 0], ["Ba", "3b", 0, 0, 0.5], ["Au", "6c", 0, 0, 0.166], ["Au", "6c", 0, 0, 0.3124], ["Au", "18h", 0.1666, 0.8334, 0.7604], ["In", "6c", 0, 0, 0.393]], "relaxed_in": "r²SCAN", "starting_structure": "a calculated one, made by putting other elements into a structure from the Materials Project or the Crystallography Open Database and relaxing it with the learned potential PET-OMat"}, "ground_state": {"method": "r²SCAN", "program": "dft", "energy_above_hull_meV_per_atom": 9, "magnetic_order": "none"}, "notes_on_the_results": {"notes": ["By Löwdin's projections in the DFT code, Au1's d orbitals hold 9.76 electrons, and dxy + dx²−y² − (dxz + dyz)/2 − dz² is +0.01, with z along the axis of Vzz; Au2's d orbitals hold 9.71 electrons, and dxy + dx²−y² − (dxz + dyz)/2 − dz² is +0.06, with z along the axis of Vzz; Au3's d orbitals hold 9.71 electrons, and dxy + dx²−y² − (dxz + dyz)/2 − dz² is +0.02, with z along the axis of Vzz. These counts move charge from anions to cations, so they compare only between sites with like neighbours, and to about 0.03 electron. A positive imbalance makes Vzz more positive, but uneven p orbitals, which aren't counted, often outweigh it.", "The gradient at Au1, Au2 and Au3 is less sure than the known error says. Those of linear gold(I) were 11 to 38% too small, and those of square-planar gold(III) up to 1.9 mm/s off, most of all where the measured one is near zero.", "At Ba1, Ba2 and In, a coarser mesh of k-points may change the gradient by up to a quarter, or by 0.04 × 10²¹ V/m² where it is small."]}, "run_times": {"this_property": ["r²SCAN single point with electric field gradients (14 atoms, 722 k-points): 2.7 min on 4 vCPUs (Intel Xeon).", "r²SCAN single point with electric field gradients on a coarser k-mesh as a check (14 atoms, 392 k-points): 16 s on 4 vCPUs (AMD EPYC).", "r²SCAN single point (14 atoms, 392 k-points): 19 s on 16 vCPUs (AMD EPYC).", "Together these used 17 vCPU-minutes."]}}